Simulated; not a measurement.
{"film": "amorphous SrTiO₃", "guest": "Re", "charge": "+4", "method": "Plane-wave PAW DFT in our DFT code, at Γ, in fixed periodic cells with one added atom of the guest. Many starts were proposed by a learned potential, and r²SCAN found every structure here, with a cutoff of 330 eV, coarse grids and a held total spin. Energies are single points at those structures, with a free spin and the program's search for lower electronic states, in r²SCAN, r²SCAN+rVV10 and PBEsol at 570 eV, and in HSE06 and DD-PBE0 at 510 eV. (The cutoffs are smooth, and the program's warnings quote their upper ends, 10% higher.) Another method may prefer another site, spin or path than r²SCAN's. DD-PBE0 is PBE0 with 1/ε∞ of exact exchange, here 0.26. A full shell with a wide gap was tested for a magnetic state only in r²SCAN. There is no spin–orbit coupling, and no thermal or zero-point term. A cell's highest filled and lowest empty Kohn–Sham levels are given where they lie at the guest, shifted for its images, which can put them outside the gap.", "cells": "The film is modelled by 6 periodic cells, with no surface, which were chosen from 8 for a low energy and a wide gap. First the learned potential PET-MAD-S 1.6 quenched them from the melt at a median rate of about 60 K/ps, with springs to keep hot anions from pairing. r²SCAN, in an earlier build of our DFT code, then aged each by keeping whichever of over 100 local disturbances lowered it, and r²SCAN+rVV10 relaxed it to zero stress. This record uses 2 of them.", "check_against_measurements": "This film and charge haven't been checked. In the method's main check, which it missed, singly charged ions' barriers in SiO₂ and As₂Se₃ were about a quarter too low. Six looser comparisons were from 56% too low to 31% too high, and four disputed or doubtful measurements were missed by factors of 2 to 9.", "known_errors": "Cells' barriers scatter by a median 21% of their mean. A missed chain leaves a barrier too high, and a missed site too low. Searched twice as hard from another seed, 11 barriers under 2.8 eV moved by a mean of 7% (37% at worst). Higher ones are usually too high: 11 moved by a mean of 12% (39% at worst), mostly downwards. The RPA, at r²SCAN's structures, differed from 113 full shells' barriers by a mean of 4%, and VASP's r²SCAN from 14 barriers by 1%. In cells four times as large, 9 barriers at charge +1 moved by a mean of 1.4%, and 3 other saddles weren't found again. Real films have rarer and deeper traps, and other defects, than a few small cells do.", "film_alone": {"atoms_in_a_cell": {"O": 63, "Sr": 21, "Ti": 21}, "density_g_per_cm3": 4.22, "r²SCAN_permittivity_at_Γ_as_a_median_of_three_cells": {"static": 15.32, "optical": 3.8}, "gap_at_Γ_eV": {"r²SCAN": 3.57, "r²SCAN+rVV10": 3.56, "PBEsol": 3.17, "HSE06": 4.8, "DD-PBE0": 5.67}}, "definitions": "A cell's barrier is the highest top on the lowest chain of hops found that takes the guest from its lowest site to a site at least 10 Å away, and counts from the lowest site. The search, in r²SCAN, pulled the guest from the low sites in many directions, ran elastic bands between some of them, converged the saddles that mattered, and relaxed to both sides of each. The other methods were run only at the first site and r²SCAN's one or two highest tops, so they can miss their own highest. It's that atom's own barrier, with no field and no other defect. The charge is the whole cell's, and the barrier has no correction for its images. The film's strain energy is that of its atoms as they stand, with the guest taken away, over the untouched film. Its lasting change compares the last site with the first, each emptied and relaxed. Two of the film's atoms count as bonded up to 0.33 Å over their covalent radii's sum, unless both are Si, Ge, B or P and they share two or more N, O or C neighbours. A bond is listed as broken or made only if their distance also changes by over 0.5 Å, and a metal's contacts with metals, Si or Ge aren't listed.", "methods_spread_percent_of_r²SCAN's": 8, "methods_agree_on_the_cells'_order": true, "rates": {"about": "log₁₀ of the rate a second of such a move, from each method's mean barrier, with an assumed prefactor of 10¹³ a second, no field, and the film and the charge unchanged. An error of 0.2 eV is 1.5 powers of ten at 400 °C.", "100 °C": {"r²SCAN": -47.6, "r²SCAN+rVV10": -47.9, "PBEsol": -44.0, "HSE06": -48.2, "DD-PBE0": -48.6, "r²SCAN's_slowest_and_fastest_cells": [-49.7, -45.6]}, "400 °C": {"r²SCAN": -20.6, "r²SCAN+rVV10": -20.8, "PBEsol": -18.6, "HSE06": -20.9, "DD-PBE0": -21.1, "r²SCAN's_slowest_and_fastest_cells": [-21.7, -19.5]}}, "by_cell": {"cell 2": {"search": "158 pulls and 12 bands met 156 sites and 11 converged saddles, in 10,792 force calls, of which the last 5,802 gained little or nothing.", "r²SCAN": {"lowest_site": {"film's_bonds_changed": {"broken": {"Sr–O": 5, "Ti–O": 4}, "made": {"Sr–O": 5, "Ti–O": 3}}, "neighbours_Å": "O 1.97, O 2.00, O 2.02, O 2.05, O 2.05, O 2.06", "guest's_Bader_charge_e": 2.21, "cell's_moment_μB": 3.0, "guest's_Hirshfeld_moment_μB": 2.09, "highest_filled_level": {"over_the_film's_valence_edge_eV": 1.04, "share_on_the_guest": 0.5}, "film's_strain_energy_eV": 8.92, "atoms_within_3.6_Å_of_the_guest_xyz": "O 0.79 -1.21 -1.33; O 1.19 -0.86 1.36; O -0.36 0.91 -1.76; O -1.44 -1.24 0.75; O 1.53 1.34 -0.20; O -0.85 1.03 1.57; Ti -0.29 -1.11 2.59; Ti 0.86 -0.18 -3.00; Ti -2.71 0.19 1.58; Sr -1.18 2.97 0.14; Ti 1.34 2.38 -1.82; Sr 3.23 -0.43 -0.47; Sr 1.89 1.49 2.41; O -3.31 1.17 0.05"}, "highest_top": {"distance_from_the_lowest_site_Å": 6.1, "film's_bonds_changed_since_then": {"broken": {"Sr–O": 18, "Ti–O": 7}, "made": {"Sr–O": 16, "Ti–O": 4}}, "neighbours_Å": "O 1.93, O 1.93, O 1.93, O 1.98, O 2.22", "guest's_Bader_charge_e": 2.15, "cell's_moment_μB": 3.0, "guest's_Hirshfeld_moment_μB": 2.06, "highest_filled_level": {"over_the_film's_valence_edge_eV": 0.65, "share_on_the_guest": 0.53}, "lowest_empty_level": {"over_the_film's_valence_edge_eV": 2.07, "share_on_the_guest": 0.34}, "film's_strain_energy_eV": 12.0, "atoms_within_3.6_Å_of_the_guest_xyz": "O 0.65 -1.72 -0.58; O 1.26 0.50 -1.38; O -0.47 -0.31 1.85; O -1.85 -0.57 -0.40; O -0.32 2.18 0.24; Ti 0.71 -1.18 -2.48; O 2.54 -0.55 1.64; Ti 0.11 0.92 3.09; Sr -0.28 2.15 -2.49; Sr 2.84 1.57 0.65; O -1.07 -1.78 -2.70; Sr -1.07 -3.32 -0.62"}, "hops": [{"top_eV": 2.16, "top_is": "the highest point of a pull or a band, as no saddle converged", "neighbours_at_the_top_Å": "O 1.86, O 1.90, O 1.96, O 2.04", "next_site_eV": 0.61, "neighbours_there_Å": "O 1.92, O 1.93, O 1.97, O 1.99, O 2.07", "guest_moves_Å": 1.4, "film's_largest_move_Å": 1.2, "lesser_sites_passed": 1}, {"top_eV": 2.37, "top_is": "the highest point of a pull or a band, as no saddle converged", "neighbours_at_the_top_Å": "O 1.89, O 1.90, O 2.03, O 2.06, O 2.20", "next_site_eV": 0.59, "guest_moves_Å": 1.7, "film's_largest_move_Å": 1.6}, {"top_eV": 4.64, "neighbours_at_the_top_Å": "O 1.93, O 1.93, O 1.93, O 1.98, O 2.22", "next_site_eV": 1.66, "neighbours_there_Å": "O 1.88, O 1.93, O 2.04, O 2.05, O 2.05, O 2.30", "guest_moves_Å": 4.4, "film's_largest_move_Å": 2.7, "lesser_sites_passed": 7}, {"top_eV": 2.99, "top_is": "the highest point of a pull or a band, as no saddle converged", "neighbours_at_the_top_Å": "O 1.86, O 1.90, O 2.02, O 2.02, O 2.02", "next_site_eV": 0.6, "neighbours_there_Å": "O 1.87, O 1.98, O 2.03, O 2.08, O 2.10, O 2.24", "guest_moves_Å": 1.1, "film's_largest_move_Å": 2.0, "lesser_sites_passed": 1}, {"top_eV": 2.69, "neighbours_at_the_top_Å": "O 1.82, O 1.87, O 2.02, O 2.08, O 2.36", "next_site_eV": 0.71, "neighbours_there_Å": "O 1.83, O 1.87, O 1.95, O 2.17", "guest_moves_Å": 3.0, "film's_largest_move_Å": 2.9, "lesser_sites_passed": 6}, {"top_eV": 1.8, "top_is": "the highest point of a pull or a band, as no saddle converged", "next_site_eV": 1.55, "neighbours_there_Å": "O 1.90, O 2.00, O 2.03, O 2.08, O 2.08, O 2.16, Sr 3.01", "guest_moves_Å": 1.4, "film's_largest_move_Å": 1.4}], "film's_bonds_changed_at_the_end": {"broken": {"Sr–O": 24, "Ti–O": 11}, "made": {"Sr–O": 24, "Ti–O": 6}}, "lasting_change_in_the_film_eV": 1.49}}}, "doubts": ["Some of these results are doubtful; see the notes after them."], "notes_on_the_results": {"doubts": ["The highest top in cell 1 is the highest point of a pull or a band, as no saddle converged, so it's rough, and more often too high than too low.", "In cell 1 the guest leaves the film damaged, so a lower way probably exists, which may be a collective one.", "In cell 2 the guest leaves the film damaged, so a lower way probably exists, which may be a collective one."]}, "run_times": ["further relaxations at one charge, in r²SCAN at the searches' cutoff, in our DFT code, 2 runs (106 atoms): 203 to 256 s each on one H100.", "a stretch of the search for hops, in r²SCAN at the searches' cutoff, in our DFT code, 4 runs (106 atoms): 733 to 2,390 s each on one H100.", "searches for saddles and their ends with a learned potential, and not DFT, 4 runs (106 atoms): 533 to 848 s each on one shared H100.", "single points in r²SCAN, with the search for lower states, in our DFT code, 8 runs (105 to 106 atoms): 164 to 1,740 s each on 8 vCPUs (AMD EPYC 9755).", "single points in r²SCAN, then r²SCAN+rVV10, then PBEsol, with the search for lower states, in our DFT code, 4 runs (106 atoms): 270 to 356 s each on 8 vCPUs (AMD EPYC 9755).", "single points in HSE06, then DD-PBE0, with the search for lower states, in our DFT code, 4 runs (106 atoms): 30 to 36 s each on one H100.", "relaxations of the film with the guest taken out, in r²SCAN at the searches' cutoff, in our DFT code, 2 runs (105 atoms): 523 to 681 s each on 4 vCPUs (AMD EPYC 9755).", "bands that could complete a lower chain, in r²SCAN at the searches' cutoff, in our DFT code (106 atoms): 39 s on one H100."]}